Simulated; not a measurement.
{"material": "amorphous SiO₂/largely crystalline HfO₂ with an oxide layer of 75% Eu and 25% La", "family": "dipole layers between amorphous silica and largely crystalline hafnia", "design": {"dopant": "Eu", "codopant": "La", "share": 25}, "added_cations_1e14_per_cm2": {"Eu": 5.44, "La": 1.81}, "method": "Learned potentials made this structure. NEP89 quenched the two films, and PET-MAD relaxed them, and then, with every mass set to 25 u, melted the middle of the stack at 5000 K, held it at 3200 K for 4.5 ps, cooled it to 1400 K in 9 ps and then to 100 K, and relaxed it. r²SCAN in VASP at 420 eV (PAW, Γ point, dipole correction) then relaxed it for up to 12 steps, towards 0.12 eV/Å. Atoms tagged 0 stayed where the potentials put them, and those tagged 2 moved as one body. A threshold shift is the vacuum step of a blank, which is the same stack with a layer of HfO₂, less this stack's. The learned potential is poor for open 4f shells, so it melted Y in place of Eu, and only the DFT relaxation tells the two apart. There Eu is trivalent, with its 4f electrons held in the core, so their levels are left out of the gap. Our DFT code has no PAW file of Eu, Gd or Yb with 4f in the core, so VASP calculated these cells. The undoped ones are our DFT code's.", "check_against_measurements": "This method missed its check: for six elements, differences between mean shifts were 0.32 V off, where 0.25 was allowed and predicting no change gives 0.44. That supports a large change's direction, and not its size. The other quantities are unchecked. No measured shift was compared for Eu.", "limits": "There is no silicon channel, gate metal or fixed charge, and the layer was put at the interface by hand. The potentials have no explicit long-range electrostatics. PET-MAD's energies favour large dipoles more than r²SCAN's do, so it probably exaggerates differences between layers. The slab's free faces can set its gap. The melt's height is fixed by an assumed volume for each oxide, which the added thickness mostly repeats.", "note": "This is one small glass. Its step scatters from glass to glass by 0.6 to 1.2 V, depending on the layer, so only the mean of many is a prediction. A state's shares are of its weight inside VASP's PAW spheres, and another division would give other shares.", "zero_of_the_shifts": "The blank only adds HfO₂ to HfO₂, which should shift nothing, yet its vacuum step lies 0.26 ± 0.05 V from that of the stack with no layer, for an unknown cause. So the zero of these shifts is unsure by about that much, and those from the blank were mostly more negative than the measured ones.", "threshold_shift_of_all_cells_V": {"mean": -0.453, "standard_error": 0.068, "cells": 128, "mean_from_the_stack_with_no_layer": -0.188}, "r2SCAN": {"vacuum_step_hafnia_less_silica_eV": -0.448, "slab_gap_eV": 3.919, "highest_filled_state_shares": {"O": 0.93, "Si": 0.0, "Hf": 0.05, "Eu": 0.02, "La": 0.01}, "lowest_empty_state_shares": {"O": 0.3, "Si": 0.13, "Hf": 0.04, "Eu": 0.45, "La": 0.08}, "threshold_shift_V": -0.32, "largest_force_left_eV_per_angstrom": 0.233, "dopants": {"Eu": {"effective_coordination_number": 4.94, "oxygen_bond_angstrom": 2.27, "share_of_its_oxygens_on_Si": 0.32, "share_of_its_oxygens_on_Hf": 0.68}, "La": {"effective_coordination_number": 5.45, "oxygen_bond_angstrom": 2.442, "share_of_its_oxygens_on_Si": 0.25, "share_of_its_oxygens_on_Hf": 0.75}}, "Si_O_Si_bridges": 44, "oxygens_on_one_Si": 8, "O_O_bonds": 0}, "structure_from_the_learned_potentials": {"cell_angstrom": [10.5, 10.5, 30.0], "elements": "O Si Si O O Si Si O O Si O O O O O O Si Si O O O O O Si O O O O O Si O O Si Si Si O O O O O Si O Si O O Si O Si O O O O O O Si Si Si O Si O Si O O O O O Si Si Si O O O O O Hf O O O O O Hf O Hf O Hf O O O O Hf O O O O O Hf O Hf Hf O Hf O O Hf Hf O O O O Hf O O Hf O O Hf Hf O Hf Hf O Hf Hf O O O Hf O O O O Hf O Hf O O Hf Hf O O O O O O O O Eu O O O La O La O O O O Eu Eu O O Eu Eu Eu", "tags": "10001001011011011111001100001111101001110010110010011001110010110010011122221221212122121122222112222121121211221221121211111121211221122211111111111111111111111111", "positions_angstrom": [[3.001, 3.857, 10.673], [0.858, 0.258, 6.825], [0.683, 7.931, 6.477], [0.767, 7.976, 8.107], [8.361, 2.639, 10.978], [5.648, 7.048, 6.731], [1.409, 3.101, 6.89], [5.43, 6.549, 13.951], [6.904, 7.275, 5.679], [3.529, 0.748, 11.682], [0.497, 1.295, 12.623], [8.52, 2.298, 8.352], [1.705, 6.032, 10.705], [6.951, 0.033, 12.304], [2.857, 6.079, 8.196], [2.446, 10.214, 12.342], [9.588, 7.958, 12.939], [6.273, 0.076, 10.883], [0.14, 9.182, 13.017], [4.197, 6.833, 10.224], [10.346, 3.455, 6.632], [1.143, 9.414, 5.943], [1.416, 4.094, 12.805], [0.333, 2.888, 12.353], [4.306, 6.373, 6.075], [8.108, 4.556, 7.131], [7.948, 8.412, 7.764], [8.141, 2.042, 5.879], [0.277, 9.906, 10.548], [7.514, 2.523, 9.612], [9.311, 7.489, 11.39], [8.515, 0.98, 19.892], [4.161, 5.549, 14.144], [8.178, 8.204, 6.143], [0.818, 10.285, 12.069], [1.36, 10.481, 8.347], [1.685, 6.778, 5.949], [3.457, 5.726, 12.621], [6.583, 9.403, 9.789], [5.627, 1.54, 14.833], [8.206, 0.493, 6.433], [6.148, 6.028, 7.879], [8.078, 3.547, 12.27], [6.993, 0.261, 7.527], [10.043, 6.602, 13.7], [5.284, 2.599, 13.699], [1.627, 2.932, 8.477], [8.802, 3.104, 6.956], [2.218, 8.406, 9.853], [5.395, 8.51, 7.461], [6.852, 3.969, 9.382], [6.375, 1.435, 9.981], [8.204, 8.36, 13.709], [9.749, 0.4, 6.947], [2.838, 5.842, 6.602], [1.986, 2.768, 10.014], [8.097, 6.485, 10.99], [6.721, 7.159, 11.37], [6.639, 9.308, 8.196], [1.596, 1.596, 6.257], [2.364, 4.937, 11.703], [2.412, 4.269, 6.317], [3.097, 6.053, 15.195], [4.674, 10.189, 11.19], [9.667, 7.594, 5.953], [8.064, 9.692, 5.438], [2.719, 6.851, 9.647], [0.899, 9.18, 9.198], [7.376, 5.182, 8.448], [8.328, 6.039, 9.444], [9.46, 3.322, 13.115], [2.72, 1.38, 10.424], [4.645, 6.565, 22.751], [4.315, 8.314, 24.562], [3.166, 10.065, 24.136], [7.124, 4.815, 24.515], [7.698, 7.885, 16.402], [9.568, 8.318, 24.559], [7.166, 10.068, 22.556], [6.771, 6.965, 19.059], [0.503, 1.315, 23.029], [3.214, 1.704, 20.772], [5.759, 4.814, 23.037], [9.766, 9.586, 18.212], [3.169, 3.064, 24.133], [1.872, 4.82, 24.512], [2.698, 3.225, 18.879], [7.172, 6.559, 22.554], [3.202, 1.288, 16.721], [6.958, 10.065, 20.389], [4.642, 3.065, 22.743], [4.641, 10.067, 22.751], [9.894, 6.568, 22.746], [1.87, 1.315, 24.502], [9.567, 4.82, 24.562], [3.268, 10.138, 20.48], [0.44, 1.2, 21.002], [8.422, 6.565, 24.139], [5.757, 1.317, 23.041], [9.565, 1.311, 24.557], [8.421, 3.066, 24.144], [1.693, 7.057, 18.415], [1.917, 3.069, 22.549], [1.37, 2.866, 20.382], [1.646, 2.396, 17.211], [7.173, 3.065, 22.558], [4.372, 10.142, 18.877], [9.893, 3.069, 22.754], [8.522, 4.386, 20.059], [7.422, 2.787, 19.908], [9.887, 10.065, 22.741], [7.126, 8.314, 24.508], [10.244, 9.921, 20.188], [1.917, 10.062, 22.549], [1.921, 6.564, 22.549], [4.335, 3.359, 20.168], [4.908, 6.766, 20.0], [4.312, 1.319, 24.562], [9.582, 7.721, 17.283], [3.169, 6.564, 24.137], [5.795, 4.747, 20.848], [6.15, 8.396, 17.58], [1.757, 6.611, 20.282], [0.769, 4.789, 20.829], [3.444, 5.315, 20.191], [8.127, 2.773, 17.962], [0.508, 4.819, 23.035], [9.666, 6.541, 18.846], [1.874, 8.317, 24.506], [0.218, 2.572, 18.763], [0.517, 8.185, 20.952], [8.42, 10.064, 24.138], [7.123, 1.319, 24.517], [9.05, 0.978, 17.556], [5.786, 8.444, 20.957], [4.314, 4.811, 24.556], [0.507, 8.318, 23.031], [5.755, 8.316, 23.037], [3.29, 8.002, 20.556], [6.023, 1.366, 20.927], [5.614, 2.818, 18.786], [6.887, 10.068, 18.37], [8.534, 8.846, 20.558], [4.595, 3.972, 14.27], [7.916, 0.593, 16.058], [8.09, 5.147, 11.994], [5.24, 1.063, 17.16], [4.472, 7.401, 18.11], [9.311, 5.801, 16.283], [0.198, 1.218, 16.545], [2.583, 8.782, 17.39], [5.351, 9.477, 16.069], [7.782, 6.248, 14.619], [1.682, 10.03, 19.343], [6.707, 3.167, 13.031], [0.65, 7.898, 16.122], [4.259, 1.89, 12.59], [6.937, 10.113, 14.541], [8.318, 6.561, 20.54], [0.957, 4.099, 16.516], [0.536, 2.973, 10.739], [0.928, 5.872, 15.271], [9.637, 4.438, 18.056], [4.857, 7.688, 11.93]]}, "structure_after_r2SCAN": {"cell_angstrom": [10.5, 10.5, 30.0], "elements": "O Si Si O O Si Si O O Si O O O O O O Si Si O O O O O Si O O O O O Si O O Si Si Si O O O O O Si O Si O O Si O Si O O O O O O Si Si Si O Si O Si O O O O O Si Si Si O O O O O Hf O O O O O Hf O Hf O Hf O O O O Hf O O O O O Hf O Hf Hf O Hf O O Hf Hf O O O O Hf O O Hf O O Hf Hf O Hf Hf O Hf Hf O O O Hf O O O O Hf O Hf O O Hf Hf O O O O O O O O Eu O O O La O La O O O O Eu Eu O O Eu Eu Eu", "tags": "10001001011011011111001100001111101001110010110010011001110010110010011122221221212122121122222112222121121211221221121211111121211221122211111111111111111111111111", "positions_angstrom": [[3.067, 3.812, 10.648], [0.858, 0.258, 6.825], [0.683, 7.931, 6.477], [0.767, 7.976, 8.107], [8.441, 2.636, 10.945], [5.648, 7.048, 6.731], [1.409, 3.101, 6.89], [5.692, 6.324, 13.889], [6.904, 7.275, 5.679], [3.577, 0.689, 11.647], [0.521, 1.221, 12.655], [8.52, 2.298, 8.352], [1.777, 5.986, 10.755], [7.032, -0.056, 12.294], [2.857, 6.079, 8.196], [2.48, 10.174, 12.3], [9.716, 7.811, 12.915], [6.328, 0.049, 10.893], [0.223, 9.074, 12.996], [4.22, 6.813, 10.238], [10.346, 3.455, 6.632], [1.143, 9.414, 5.943], [1.516, 4.01, 12.813], [0.408, 2.818, 12.376], [4.306, 6.373, 6.075], [8.108, 4.556, 7.131], [7.948, 8.412, 7.764], [8.141, 2.042, 5.879], [0.274, 9.895, 10.547], [7.531, 2.528, 9.621], [9.455, 7.363, 11.361], [8.594, 0.839, 19.862], [4.376, 5.404, 14.146], [8.178, 8.204, 6.143], [0.851, 10.223, 12.073], [1.36, 10.481, 8.347], [1.685, 6.778, 5.949], [3.569, 5.62, 12.66], [6.624, 9.405, 9.777], [5.704, 1.39, 14.807], [8.206, 0.493, 6.433], [6.148, 6.028, 7.879], [8.143, 3.493, 12.267], [6.993, 0.261, 7.527], [10.209, 6.47, 13.674], [5.376, 2.454, 13.676], [1.627, 2.932, 8.477], [8.802, 3.104, 6.956], [2.21, 8.381, 9.853], [5.395, 8.51, 7.461], [6.852, 3.969, 9.382], [6.412, 1.434, 10.027], [8.31, 8.173, 13.662], [9.749, 0.4, 6.947], [2.838, 5.842, 6.602], [2.044, 2.721, 9.998], [8.213, 6.4, 10.956], [6.838, 7.123, 11.199], [6.639, 9.308, 8.196], [1.596, 1.596, 6.257], [2.466, 4.873, 11.717], [2.412, 4.269, 6.317], [3.42, 5.951, 15.274], [4.735, 10.146, 11.187], [9.667, 7.594, 5.953], [8.064, 9.692, 5.438], [2.74, 6.833, 9.668], [0.899, 9.18, 9.198], [7.376, 5.182, 8.448], [8.429, 5.957, 9.405], [9.526, 3.273, 13.116], [2.802, 1.337, 10.374], [4.686, 6.489, 22.748], [4.356, 8.238, 24.558], [3.207, 9.989, 24.133], [7.164, 4.739, 24.512], [8.043, 7.78, 16.481], [9.609, 8.242, 24.556], [7.207, 9.992, 22.553], [6.792, 6.754, 19.017], [0.543, 1.239, 23.026], [3.294, 1.666, 20.81], [5.8, 4.738, 23.034], [9.875, 9.487, 18.221], [3.21, 2.988, 24.13], [1.912, 4.744, 24.509], [2.791, 3.098, 18.866], [7.213, 6.483, 22.551], [3.256, 0.957, 16.767], [7.022, 9.941, 20.411], [4.683, 2.989, 22.74], [4.682, 9.991, 22.748], [9.934, 6.492, 22.743], [1.911, 1.239, 24.499], [9.608, 4.744, 24.559], [3.308, 10.096, 20.536], [0.492, 1.136, 21.018], [8.463, 6.489, 24.136], [5.798, 1.241, 23.037], [9.606, 1.235, 24.554], [8.461, 2.99, 24.141], [1.529, 7.239, 18.419], [1.958, 2.993, 22.546], [1.468, 2.76, 20.395], [1.765, 2.198, 17.222], [7.213, 2.989, 22.554], [4.448, 10.161, 18.994], [9.934, 2.993, 22.75], [8.6, 4.201, 20.118], [7.509, 2.631, 19.915], [9.928, 9.989, 22.738], [7.167, 8.238, 24.504], [10.316, 9.856, 20.199], [1.958, 9.986, 22.545], [1.962, 6.488, 22.546], [4.399, 3.317, 20.139], [4.934, 6.711, 19.968], [4.352, 1.243, 24.558], [10.061, 7.599, 17.376], [3.21, 6.488, 24.134], [5.772, 4.72, 20.866], [6.396, 8.188, 17.562], [1.781, 6.578, 20.255], [0.856, 4.697, 20.781], [3.455, 5.302, 20.035], [8.219, 2.641, 17.977], [0.549, 4.743, 23.031], [9.757, 6.379, 18.912], [1.914, 8.241, 24.503], [0.348, 2.36, 18.751], [0.583, 8.13, 20.966], [8.461, 9.988, 24.135], [7.164, 1.243, 24.513], [9.178, 0.861, 17.569], [5.872, 8.323, 20.951], [4.354, 4.735, 24.553], [0.547, 8.242, 23.028], [5.796, 8.24, 23.034], [3.321, 7.941, 20.515], [6.129, 1.266, 20.931], [5.706, 2.747, 18.813], [6.935, 9.876, 18.398], [8.606, 8.764, 20.55], [4.691, 3.809, 14.27], [7.944, 0.518, 16.145], [8.142, 5.091, 11.991], [5.41, 0.935, 17.205], [4.57, 7.426, 18.102], [9.662, 5.724, 16.325], [0.277, 1.102, 16.506], [2.824, 8.886, 17.354], [5.499, 9.27, 16.091], [8.045, 6.128, 14.771], [1.752, 10.026, 19.367], [6.784, 3.037, 12.999], [0.968, 7.857, 16.013], [4.308, 1.808, 12.577], [7.07, 9.965, 14.554], [8.346, 6.426, 20.564], [1.192, 3.903, 16.48], [0.612, 2.888, 10.762], [1.225, 5.75, 15.23], [9.79, 4.291, 18.102], [5.018, 7.648, 11.955]]}, "run_times": ["melt and quench of 2 cells with the learned potential PET-MAD, 64 runs (164 atoms): 1,841 to 7,386 s each on 4 vCPUs (AMD EPYC, Intel Xeon).", "r²SCAN relaxation in VASP, 128 runs (164 atoms): 1,684 to 7,032 s each on 16 vCPUs (AMD EPYC, Intel Xeon).", "HSE06 single point in VASP, 4 runs (164 atoms): 1,469 to 5,395 s each on 16 vCPUs (AMD EPYC, Intel Xeon)."]}